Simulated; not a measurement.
{"formula": "BiRuF6", "space_group": "R-3", "property": "electronic permittivity and Born charges", "method": {"name": "HSE06 perturbation theory, with the ions held, on the structure from r²SCAN, in its magnetic order", "program": "dft", "known_error": "In our tests of HSE06 on 15 magnetic insulators, beside four in which it gave no value or didn't finish, the electronic permittivity was typically 6% from the measured one, and no crystal's mean error was much over 10%, except in two compounds of Eu, whose values were 20 and 51% too high, but no tested crystal had a moment on a 4d or 5d metal."}, "notes": ["The indices and the reflectance, at normal incidence, hold well below the gap and above the vibrations, and the polarisability is by Clausius and Mossotti's relation. A single permittivity is a mean over directions, and the single index and the reflectance follow from the mean electronic permittivity. The principal indices are listed lowest first, and the birefringence is their spread.", "Tensors have x along a and y in the plane of a and b, and a Born tensor is that of the atom at its site's listed position, with a row for each direction of the field.", "The structure's stability wasn't tested in HSE06.", "The remaining notes are on the crystal's structure and ground state.", "The ground state's two gaps alone don't show whether spin–orbit coupling has inverted the bands.", "With spin–orbit coupling a gap in r²SCAN is usually too narrow, unless the bands are inverted, so it needn't be nearer the real one than the gap without.", "The magnetic orders were compared without spin–orbit coupling, which is strong on Ru, and can change which is lowest.", "r²SCAN can choose the wrong magnetic order, or give one to a crystal that really has none."], "caution": "Some of these results are doubtful; see the notes after them.", "values": {"electronic_permittivity": 2.92, "refractive_index": 1.71, "principal_refractive_indices": [1.692, 1.692, 1.738], "birefringence": 0.046, "reflectance_below_the_gap": 0.068, "electronic_polarisability_Å3_per_formula_unit": 11.2, "electronic_permittivity_tensor": [[2.86, 0, 0], [0, 2.86, 0], [0, 0, 3.02]], "born_charges_e": [{"site": "Bi", "mean": 4.57, "tensor": [[4.47, -0.54, 0], [0.54, 4.47, 0], [0, 0, 4.78]]}, {"site": "Ru", "mean": 3.29, "tensor": [[3.06, 0.74, 0], [-0.74, 3.06, 0], [0, 0, 3.76]]}, {"site": "F", "mean": -1.31, "tensor": [[-0.57, -0.01, 0.01], [0.06, -1.93, -1.2], [0.05, -1.17, -1.42]]}]}, "structure": {"cell": {"a": 5.303, "c": 14.885}, "sites": [["Bi", "3a", 0, 0, 0], ["Ru", "3b", 0, 0, 0.5], ["F", "18f", -0.0047, 0.3025, 0.5788]], "relaxed_in": "r²SCAN", "starting_structure": "a calculated one, made by putting other elements into a structure from the Materials Project or the Crystallography Open Database and relaxing it with the learned potential PET-OMat"}, "ground_state": {"method": "r²SCAN", "program": "dft", "energy_above_hull_meV_per_atom": 69, "magnetic_order": "antiferromagnetic", "kind_of_order_is_decided_in_this_method": false}, "notes_on_the_results": {"notes": ["Where the gap without exact exchange is narrow or closed, as it is here, HSE06's electronic permittivity can be far off. In our test on PbS, as HSE06 relaxed it, it was 24% too low.", "Spin–orbit coupling more than halves the gap in r²SCAN, so these values, which leave it out, may be far off.", "The remaining notes are on the crystal's structure and ground state.", "The magnetic order is undecided, since the lowest states are too close to rank with confidence.", "The gap depends on the order: in r²SCAN and on the same k-points, another state, with a net moment of 1.0 μB per formula unit, has a gap that is 0.15 eV narrower.", "Without a U, the gap in r²SCAN of a compound with moments on an open d shell can be several times too narrow."]}, "run_times": {"this_property": ["HSE06 single point (16 atoms, 32 k-points, spin-polarised): 32 s on 16 vCPUs (Intel Xeon).", "HSE06 DFPT permittivity and Born charges with their ground state (16 atoms, 32 k-points, further k-points of its own for the field's response, spin-polarised): 84 s on 32 vCPUs (AMD EPYC).", "Together these used 53 vCPU-minutes."]}}